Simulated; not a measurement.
{"formula": "Cu4AuZn4", "space_group": "I4/mmm", "property": "plasma frequency and Fermi velocity", "method": {"name": "r²SCAN", "program": "The DFT code and BoltzTraP2 26.3.1", "known_error": "In our tests on 28 metals, its plasma frequencies missed the measured ones by 13% in the median and were mostly too high, most of all in the magnets Fe and FeSn, at 1.7 and 2.6 times the measured."}, "notes": ["BoltzTraP2 interpolated the bands from 1170 irreducible k-points. The sums over the Fermi surface are at 300 K, without spin–orbit coupling. The plasma frequency is Drude's, unscreened. All electrons are taken to have one mean free path λ, which isn't calculated. Correlations that make electrons heavier are left out."], "values": {"plasma_frequency_eV": 8.56, "rms_fermi_velocity_1e5_m_per_s": 11.5, "resistivity_times_mean_free_path_1e-16_ohm_m2": 8.03}, "structure": {"cell": {"a": 7.989, "c": 3.707}, "sites": [["Cu", "8h", 0.3274, 0.3274, 0], ["Au", "2a", 0, 0, 0], ["Zn", "8i", 0.3303, 0, 0]], "relaxed_in": "r²SCAN", "starting_structure": "a calculated one from the Alexandria database"}, "ground_state": {"method": "r²SCAN", "program": "dft", "energy_above_hull_meV_per_atom": 36, "magnetic_order": "none"}, "notes_on_the_results": {"notes": ["On their own k-mesh, these sums have 0.28 states per eV and atom at the Fermi level.", "The resistivity times λ is 8.09 × 10⁻¹⁶ Ω m² in the ab plane and 7.91 along c, with a harmonic mean of 8.03."]}, "run_times": {"this_property": ["r²SCAN single point with band energies (9 atoms, 375 k-points, bands at 78 k-points): 51 s on 4 vCPUs (Intel Xeon).", "r²SCAN single point with band energies, 6 runs (9 atoms, 375 k-points): from 10 s (bands at 210 k-points) to 26 s (bands at 320 k-points) on 16 vCPUs, summing to 1.8 min.", "BoltzTraP2, band interpolation and Boltzmann transport, 4 runs (9 atoms, 5 bands): from 11 s (78 irreducible k-points) to 21 s (1,170 irreducible k-points) on 4 vCPUs (AMD EPYC), summing to 59 s.", "Together these used 36 vCPU-minutes."]}}